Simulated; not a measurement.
{"formula": "NiS2", "space_group": "P2_1/c", "property": "one free layer's structure and bands, and the energy to peel it off the crystal", "method": {"name": "r²SCAN+rVV10, with HSE06 for the gap that is marked so", "program": "dft", "known_error": "In our tests its exfoliation energies lay within the wide scatter of measurements for three crystals and 35% under the one measurement for a fourth, the gaps of 11 monolayers were on average a fifth narrower than tunnelling spectra give on a substrate (which itself narrows them), and the ionisation energies of three dichalcogenides were within 0.15 eV of the usual values on a substrate, so that with the narrow gaps their affinities came out 0.4 to 0.6 eV too large, while wide-gap BN's ionisation energy was 1.5 eV too small. Those tests were all without HSE06."}, "notes": ["The layer's values leave out spin–orbit coupling.", "The layer was relaxed with about 14 Å of vacuum between its images, keeping its symmetry, and wasn't tested for distortions or unstable vibrations. Its cell is converged to about 0.3% by its stress, with any steps made between relaxations in fixed cells.", "The space group and the ground state are the bulk crystal's, as are the sizes of the errors in the later notes, though their warnings about the method hold for the layer too."], "caution": "Some of these results are doubtful; see the notes after them.", "values": {"exfoliation_energy_meV_per_Å2": 28.4, "exfoliation_energy_meV_per_atom": 132, "layer_band_gap_eV": 1.09, "layer_gap_is_direct": false, "layer_least_direct_gap_eV": 1.45, "layer_valence_top_at": "Γ", "layer_conduction_bottom_at": "S", "layer_band_gap_hse06_eV": 2.51, "layer_ionisation_energy_eV": 5.45, "layer_electron_affinity_eV": 4.36, "layer_magnetic_order": "none", "layer_thickness_between_outermost_nuclei_Å": 1.17, "layer_strain_when_freed_percent": {"least": -1.4, "greatest": -0.7}, "layer_spacing_in_the_crystal_Å": 3.55, "shortest_contact_between_layers_Å": 3.07}, "structure": {"free_layer": {"layer_group_in_its_standard_setting": "p2_1/b11", "cell": {"a": 5.156, "b": 5.284, "gamma": 90.0}, "columns": ["element", "x", "y", "height_Å"], "atoms": [["Ni", 0.0, 0.0, 0.0], ["Ni", 0.5, 0.5, 0.0], ["S", 0.6154, 0.8764, -0.583], ["S", 0.8846, 0.3764, -0.583], ["S", 0.1154, 0.6236, 0.583], ["S", 0.3846, 0.1236, 0.583]], "relaxed_in": "r²SCAN+rVV10"}, "bulk_crystal": {"cell": {"a": 3.913, "b": 5.227, "c": 5.32, "beta": 114.83}, "sites": [["Ni", "2a", 0, 0, 0], ["S", "4e", 0.1593, 0.1171, 0.6713]], "relaxed_in": "r²SCAN+rVV10", "starting_structure": "a calculated one from the Alexandria database"}}, "ground_state": {"method": "r²SCAN+rVV10", "program": "dft", "energy_above_hull_meV_per_atom": 109, "magnetic_order": "none"}, "notes_on_the_results": {"notes": ["Where the edges lie is less sure than the gap, since other valleys may come close.", "In HSE06, by the DFT code, at the same positions and without spin–orbit coupling, the layer's gap is 2.51 eV, indirect by 0.23 eV. The crystal's gap in HSE06 is 1.39 eV.", "The shortest contact between the crystal's layers is Ni–S, which may be partly a chemical bond, unlike those in the van der Waals crystals of our tests.", "The remaining notes are on the crystal's structure and ground state.", "The crystal lies 109 meV per atom above another structure of this formula, a measured one (COD 9008392) in space group Pa-3.", "The ground state's bands, in r²SCAN+rVV10, touch or overlap only slightly, and that functional can close a real gap."]}, "run_times": {"this_property": ["r²SCAN+rVV10 single point, 13 runs (6 atoms, 2,299 k-points): 13 to 23 s each on 16 vCPUs (AMD EPYC), summing to 3.6 min.", "r²SCAN+rVV10 single point, 2 runs (6 atoms, cell with vacuum): 8 s (25 k-points) and 15 s (121 k-points) on 4 vCPUs (AMD EPYC).", "r²SCAN+rVV10 relaxation in a fixed cell, 4 runs (6 atoms, 121 k-points, cell with vacuum): from 9 s to 12 s (both of those: 4 steps) on 16 vCPUs (AMD EPYC), summing to 44 s.", "r²SCAN+rVV10 single point with band energies (6 atoms, 25 k-points, bands at 56 k-points, cell with vacuum): 8 s on 16 vCPUs (AMD EPYC).", "r²SCAN+rVV10 single point with band energies, 4 runs (6 atoms, 25 k-points, cell with vacuum): from 10 s (bands at 10 k-points) to 16 s (bands at 40 k-points) on 4 vCPUs (AMD EPYC), summing to 50 s.", "HSE06 single point with band energies (6 atoms, 36 k-points, bands at 5 k-points): 19 s on 32 vCPUs (AMD EPYC).", "HSE06 single point with band energies, 2 runs (6 atoms, 160 k-points): 12 s (bands at 1 k-point) and 14 s (bands at 6 k-points) on 16 vCPUs (AMD EPYC).", "Together these used 93 vCPU-minutes."]}}